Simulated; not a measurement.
{"formula": "NaGaO2", "space_group": "Pna2_1", "property": "point defect", "of": {"defect": "Mg on Ga's site"}, "method": {"name": "r²SCAN supercell at one k-point, searched from several starting structures in PBEsol, relaxed in VASP, given its energies by single points in our DFT code, corrected for its size, and set against HSE06's band edges", "program": "VASP 6.6.1 for the supercells' structures, with our DFT code for their energies, our DFT code for the band edges and the permittivity, and pydefect 0.10.1 for the correction", "known_error": "Twenty-four acceptors' levels were 0.26 eV from measured ones on average, and mostly too deep, and localised holes were up to 0.8 eV too deep; formation energies were 0.5 eV off for Schottky and Frenkel pairs, nearly all in halides, and a like calculation of neutral oxygen vacancies was 0.8 eV off. All those tests but the oxygen vacancies' had VASP's energies for the supercells, and not our DFT code's. The cells weren't relaxed again in our DFT code, which would usually change the energies only slightly. A capture's relaxation and emission peak are more sensitive to that."}, "notes": ["Charges from +3 to −1 were calculated, in a supercell of 64 atoms whose images lie 10.5 Å apart. There, at one mean-value k-point, away from Γ, VASP relaxed 18 defect structures with PBEsol, and then, with r²SCAN, the best at each charge that the defect held. A relaxation stops, often at its first step in the second functional, once it is predicted to gain under 4 meV more in the first or 8 meV in the second, and that gain is counted. One that runs out of steps may have up to 50 meV left. The size correction (after Kumagai and Oba) uses a static permittivity of 5.3 to 6.8 by axis.", "The remaining notes are on the crystal's structure and ground state.", "The gap in r²SCAN is typically 20 to 30% too narrow, by our tests."], "caution": "Some of these results are doubtful; see the notes after them.", "values": {"host_band_gap_eV": 4.66, "stable_charges": [0, -1], "further_charges_may_be_stable": true, "transition_levels": [{"charges": "0/-1", "above_valence_band_eV": 2.07, "below_conduction_band_eV": 2.59, "kind": "hole localised at the defect"}], "formation_energy_with_fermi_level_at_valence_band_top_eV": {"+2": null, "+1": null, "0": 1.42, "-1": 3.48}, "formation_energy_with_fermi_level_in_mid_gap_eV": 1.16, "growth_for_these_energies": {"favours_the_defect": "most", "chemical_potentials_from_elements_at_0_K_eV": {"Mg": -4.85, "Ga": -4.34}, "in_equilibrium_with": ["O₂ gas at 1000 K and 1 bar", "solid MgO from the Materials Project", "solid Na₈Ga₂O₇ from the Materials Project"]}, "unpaired_electrons": {"0": 1, "-1": 0}, "capture_of_a_carrier": {"charge_before": 0, "captures": "electron", "zero_phonon_line_eV": 2.59, "relaxation_energy_eV": 1.05, "mean_phonon_energy_meV": 54, "huang_rhys_factor": 19.4, "classical_barrier_to_nonradiative_capture_eV": 0.57, "emission_peak_if_radiative_eV": 1.54, "emission_width_at_300_K_eV": 0.63}}, "structure": {"cell": {"a": 5.516, "b": 7.189, "c": 5.284}, "sites": [["Na", "4a", 0.0673, 0.1225, 0], ["Ga", "4a", 0.0639, 0.6262, 0.0159], ["O", "4a", 0.0398, 0.5888, 0.3617], ["O", "4a", 0.1124, 0.1632, 0.4353]], "relaxed_in": "r²SCAN", "starting_structure": "a measured one from the Crystallography Open Database"}, "ground_state": {"method": "r²SCAN", "program": "our DFT code", "energy_above_hull_meV_per_atom": 0, "magnetic_order": "none"}, "notes_on_the_results": {"notes": ["Aligned by the mean electrostatic potential, HSE06's valence-band top lies 0.76 eV below r²SCAN's, and its conduction-band bottom 0.34 eV above r²SCAN's, whose gap is 3.56 eV with the supercell's settings. Unless it is said below, a deep level stays put while those edges move, so its depth changes by that edge's shift.", "The formation energies and levels are from single points in our DFT code with r²SCAN, at the same k-point, on the structures that VASP relaxed: the perfect cell's and the defect's at charges of +3, +2, +1, 0 and −1, and also as the trapped hole distorts it. The elements' energies are our DFT code's too, as the chemical potentials are. The structures, the spins, the orbitals that decide which states count and the relaxation that follows a capture are VASP's. So are r²SCAN's own gap and band edges above, and the energy by which the perfect crystal traps a carrier, which therefore compares only roughly with the energies here.", "At the level (0/−1) the hole is localised on a single O (one with 1 Ga, 1 Mg and 2 Na neighbours). Its energy is taken from the orbital that it empties, in the distorted cell with that orbital filled, since r²SCAN would spread it out, and moves with the valence-band top from r²SCAN to HSE06. It isn't known whether the defect can turn positive, since no starting structure put a second hole into the first one's distortion.", "At a charge of −1, it has 4 O at 1.93 Å, where Ga had 4 O at 1.85 Å. At a charge of 0 the defect has the localised hole. 83% of its orbital is on one O. The O's bond to Ga, of 1.81 Å, lengthens by 0.11 Å, its bond to Mg, of 1.92 Å, lengthens by 0.11 Å, and its 2 bonds to Na, of 2.23 Å, lengthen by 0.13 Å.", "At a charge of +1 it or the atoms near it can rearrange, but the best such structure that was found didn't come out stable: it has 4 O at 1.85 to 2.13 Å, where Ga had 4 O at 1.85 Å, and one O atom has moved 1.4 Å off its site, and two O have formed a bond of 1.52 Å.", "At a charge of 0 the defect can capture an electron from the conduction-band bottom, which frees 2.59 eV. The atoms then move, by 2.3 amu^½ Å in mass-weighted distance, and give 1.05 eV to phonons, so the emission peaks at 1.54 eV. Of that relaxation, 0.37 eV is the correction for the cell's size, mostly for the ions' polarisation beyond it. The motion and its forces are only those within the cell. By the forces that set off that motion, the phonons' mean energy is 54 meV, and so the Huang–Rhys factor is 19. That makes the band 0.56 eV wide at half its height in the cold, and 0.63 eV at 300 K. The two states' parabolas cross 0.57 eV up, which is the classical barrier to capture without light. Any error in HSE06's gap passes into these energies. Stiff modes rule the phonons' mean energy, so the Huang–Rhys factor is a lower bound. In our tests in GaN, this method's emission peaks were 0.15 to 0.9 eV too low.", "By this method a hole also traps itself in the perfect crystal, by 0.68 eV, so no more than the rest of its depth binds it to the defect.", "O₂ is taken as no richer than at 1000 K and 1 bar, and all else is at 0 K. With the Fermi level less than 1.17 eV below the conduction-band bottom its energy is below zero, so it would form until it had pushed the Fermi level back.", "Only the nearest neighbours are listed, so longer bonds may be left out. HSE06 often makes so wide a gap too narrow, by a few tenths of an eV or, in the widest, by over 2 eV, so levels may lie further from one edge or both than is given, and one just inside the true gap may be missed. The edges' error also passes into the formation energies of charged states, and of those with a shallow or localised carrier.", "With two or more holes, this defect may have a lower structure than the search found, since two O atoms can then bond, and not every pair was tried. So the values that this is likeliest to change aren't given, and the others are for the structures that were found."]}, "run_times": {"this_property": ["Our DFT code, r²SCAN single point, 8 runs: from 7 s (16 atoms, 48 k-points) to 48 s (64 atoms, 1 k-point, spin-polarised) on 4 vCPUs, summing to 3.0 min.", "Our DFT code, HSE06 single point with band energies (16 atoms, 36 k-points, bands at 1 k-point): 28 s on 16 vCPUs (Intel Xeon).", "Our DFT code, r²SCAN single point with band energies (16 atoms, 96 k-points, bands at 4 k-points): 17 s on 4 vCPUs (Intel Xeon 6975P-C).", "Our DFT code, r²SCAN DFPT Γ-point phonons, permittivity and Born charges with their ground state (16 atoms, 48 k-points, further k-points of its own for the field's response): 1.7 min on 4 vCPUs (Intel Xeon 6975P-C).", "pydefect, finite-size charge corrections, 29 runs: 2 to 5 s each on 4 vCPUs, summing to 76 s.", "Our DFT code, r²SCAN single point with band energies (16 atoms, 96 k-points, bands at 14 k-points): 19 s on 4 vCPUs (Intel Xeon).", "Its runs, timed or not, include those on the perfect crystal, and any on an element, but not those behind its hull of competing phases."]}}